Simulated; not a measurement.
{"formula": "V2MnB2", "space_group": "Immm", "property": "optical response and colour of a metal", "method": {"name": "r²SCAN", "program": "dft", "known_error": "In our tests on 21 metals, its reflectance near 633 nm missed the measured one by 4 percentage points in the median, but by 19 to 28 in copper, TiN and AuAl₂, and in an earlier test by 38 in VN."}, "notes": ["The spectrum is that of independent particles, without local fields or spin–orbit coupling. The free electrons' damping isn't calculated, but taken as 0.1 eV. The transitions between bands are smeared by 0.1 eV, and their lifetimes, which would smooth peaks and dips, are left out.", "A reflectance is a flat surface's at normal incidence, and the colour is that of its mirror reflection in daylight. They and ε are means over polarisations. The film is free-standing and has that mean ε, and the sunlight is AM1.5G. The sphere is far smaller than the wavelength, and a value for a range is a mean over photon energy. The dip is the lowest clear local minimum from 390 to 750 nm, and its place is only rough.", "These are the figures of the magnetic order that is given, and can change much with that order. The plasma energy and colour can be far off if the moments are false.", "The lowest plasmon is taken as the first energy at which ε₁ rises through zero with an ε₂ under 2, or under 5 if that zero is sharp. The strongest peak of energy loss can lie far higher. Over 8 eV ε₁ often grazes zero, so the plasmon can be many eV wide, and another zero could have counted. Its energy hasn't been tested against measurement.", "The remaining notes are on the crystal's structure and ground state.", "r²SCAN can give a metal moments that are too large, or that the real one lacks, and can choose the wrong order."], "values": {"unscreened_plasma_energy_of_free_electrons_eV": 3.35, "least_unscreened_plasma_energy_over_polarisations_eV": 3.06, "polarisation_of_plasmon_and_onset": "along a", "lowest_plasmon_eV": 23.16, "interband_onset_eV": null, "reflectance_percent": {"450 nm": 51, "550 nm": 50, "633 nm": 57, "650 nm": 58}, "permittivity_at_633_nm": {"ε1": -1.3, "ε2": 22}, "dip_in_reflectance": {"wavelength_nm": 530, "reflectance_percent": 49}, "interband_ε2": {"0.5 eV": 73, "0.75 eV": 63, "1 eV": 43, "1.25 eV": 38, "1.5 eV": 36, "2 eV": 21, "3 eV": 21, "5 eV": 11}, "plasmonic_quality_−ε1/ε2_at_633_nm": 0.06, "colour_CIELAB": {"L*": 77, "a*": 4, "b*": 1, "C*": 4}, "sunlight_absorbed_by_an_opaque_piece_percent": 41, "daylight_through_a_10_nm_film_percent": 23, "width_of_hyperbolic_range_eV": 0.0, "absorption_of_a_small_sphere_in_water_um2_per_um3": {"400 to 700 nm": 12, "700 to 1350 nm": 4.0}, "mean_interband_ε2_from_800_to_2500_nm": 49}, "structure": {"cell": {"a": 3.086, "b": 4.574, "c": 6.766}, "sites": [["V", "4i", 0, 0, 0.2907], ["Mn", "2b", 0, 0.5, 0.5], ["B", "4g", 0, 0.3099, 0]], "relaxed_in": "r²SCAN", "starting_structure": "a guess, made by putting other elements into a known structure and scaling its cell"}, "ground_state": {"method": "r²SCAN", "program": "dft", "energy_above_hull_meV_per_atom": 118, "magnetic_order": "antiferromagnetic"}, "notes_on_the_results": {"notes": ["The free electrons' plasma energy is 3.35 eV (3.6 along a, 3.4 along b and 3.1 along c). The plasmon is given for light polarised along a, where the crystal conducts best. That polarisation's ε₁ first rises through zero at 0.55 eV, but with an ε₂ of 67 that is too damped to count as a plasmon. The lowest zero that is sharp, or has little loss, is the plasmon at 23.16 eV.", "For light polarised along a, the ε₂ of the transitions between bands is already over 1 at 0.3 eV, the lowest energy that is looked at, so no onset is given. A clear window, in which it stays under 1 just above the plasmon, is looked for only where the plasmon lies under 5 eV.", "At 633 nm, by axis, ε is 0.67 + 21i along a, 2.2 + 24i along b and −6.7 + 21i along c. Depending on the polarisation, it reflects 54% along a, 55% along b and 61% along c, a contrast of 7 points.", "The absorption of a small sphere of it in water has no strong, clear peak between 0.5 and 5 eV, but rises to 49 μm² per μm³ by 5 eV. The sphere's plasmon needs ε₁ near −3.5 and a small ε₂.", "From 0.33 eV to 1.44 eV, ε₁ is negative for one polarisation and positive for another, and that is the widest of several such stretches. But to count as hyperbolic it has to be larger in size than ε₂ in both, and no such range is 0.05 eV wide. Within that stretch it comes nearest at 0.42 eV, where ε is −21 + 78i along a, −14 + 102i along b and 21 + 85i along c.", "The remaining notes are on the crystal's structure and ground state.", "Another structure of this formula, one from Alexandria in space group P4/mbm, lies 71 meV per atom below the crystal."]}, "run_times": {"this_property": ["r²SCAN single point with independent-particle optics (10 atoms, 936 k-points, 468-point k-mesh for the optics, 113 bands, k·p interpolation between the k-points, spin-polarised): 52 s on 16 vCPUs (AMD EPYC)."]}}